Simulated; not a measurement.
{"series": "A molecule breaks one of a surface atom's bonds (the etchant: HF; the proton's relay: H₂O; the surface: amorphous Si₃N₄ with 4.3 NH₂ and 4.3 NH per nm²; the site: 2; the atom's end groups: F; the atom's bonds to the solid: 3; the kind of bond: one to the solid)", "what_changes": "the bond", "about": "These values are gathered from the members' own records, and the series may have further members that aren't given here. A pair of members is compared in the methods that have both. The methods disagree on it if two put it in opposite orders, each by more than any stated margin, and it's otherwise too close to tell if one is within that margin. Signs are counted likewise. A percentage is null where the mean size is within the margin. Agreement between methods doesn't show that they're right.", "quantities": [{"quantity": "the adsorption energy, in eV", "methods_and_checks": ["Plane-wave PAW DFT on slabs in VASP 6.6.1, with no zero-point terms. A learned potential proposed the structures, r²SCAN+rVV10 converged them, and any other method is a single point on those. Where 17 saddles from the same search were set against experiments, mostly for small molecules on silicon and metals, r²SCAN+rVV10's energy from the gas was off by 0.38 eV on average (70% of their mean size), and too low in 16. Against seven measured activation energies of eliminations from silanes, halodisilanes and germanes in the gas, r²SCAN+rVV10 with zero-point terms was off by 0.18 eV on average (8%), and missed our mark on the changes between like reactions (0.28 eV off, or about 100% of their mean size). On those molecules ωB97M-V (7%) and CCSD(T) (5%) met our marks. The highest step of one atom's removal didn't predict the measured activation energies of eight whole etches of Si and SiO₂, and missed our mark. Three of those, all by halogens or their atoms, had a stage for which no path to a stable product was found, and the other five were off by 0.8 eV on average (about 80%). These checks, and any counts of repeated searches, are from calculations in our DFT code, another code. The quickest 26 of 28 steps that were searched afresh in both codes had the same sort of outcome, though in one a search found only a part of the path. Their r²SCAN+rVV10 barriers and other energies differed by a mean 0.018 eV (under 2%), and by at most 0.05 eV but for two reaction energies (0.13 and 0.28 eV), whose searches probably found different products. The other 2 weren't compared. RPBE has no dispersion term, so can put a state that dispersion binds, as it does a large adsorbed molecule, far too high. The methods' agreement is therefore also counted without it."], "members": [{"member": "to *N (a back bond)", "note": "Its own record lists a doubt.", "r²SCAN+rVV10": -1.66, "HSE06-D3(BJ)": -1.6, "rev-vdW-DF2": -1.59, "RPBE": -0.93}, {"member": "to *NH (a back bond)", "note": "Its own record lists a doubt.", "r²SCAN+rVV10": -1.66, "HSE06-D3(BJ)": -1.6, "rev-vdW-DF2": -1.6, "RPBE": -0.94}], "agreement": {"margin": 0.03, "all methods but RPBE": {"on_each_member's_sign": {"agree": 2, "disagree": 0}, "on_each_pair's_order": {"agree": 0, "disagree": 0, "too_close_to_tell": 1}}, "all methods": {"on_each_member's_sign": {"agree": 2, "disagree": 0}, "on_each_pair's_order": {"agree": 0, "disagree": 0, "too_close_to_tell": 1}}, "HSE06-D3(BJ) against r²SCAN+rVV10": {"on_each_member's_sign": {"agree": 2, "disagree": 0}, "on_each_pair's_order": {"agree": 0, "disagree": 0, "too_close_to_tell": 1}, "mean_difference": 0.06, "mean_absolute_difference_as_percent_of_the_mean_size": 3.6, "mean_absolute_difference_in_changes_between_members_as_percent_of_their_mean_size": null}, "rev-vdW-DF2 against r²SCAN+rVV10": {"on_each_member's_sign": {"agree": 2, "disagree": 0}, "on_each_pair's_order": {"agree": 0, "disagree": 0, "too_close_to_tell": 1}, "mean_difference": 0.065, "mean_absolute_difference_as_percent_of_the_mean_size": 3.9, "mean_absolute_difference_in_changes_between_members_as_percent_of_their_mean_size": null}, "RPBE against r²SCAN+rVV10": {"on_each_member's_sign": {"agree": 2, "disagree": 0}, "on_each_pair's_order": {"agree": 0, "disagree": 0, "too_close_to_tell": 1}, "mean_difference": 0.725, "mean_absolute_difference_as_percent_of_the_mean_size": 43.7, "mean_absolute_difference_in_changes_between_members_as_percent_of_their_mean_size": null}}}, {"quantity": "the reaction energy, in eV", "methods_and_checks": ["Plane-wave PAW DFT on slabs in VASP 6.6.1, with no zero-point terms. A learned potential proposed the structures, r²SCAN+rVV10 converged them, and any other method is a single point on those. Where 17 saddles from the same search were set against experiments, mostly for small molecules on silicon and metals, r²SCAN+rVV10's energy from the gas was off by 0.38 eV on average (70% of their mean size), and too low in 16. Against seven measured activation energies of eliminations from silanes, halodisilanes and germanes in the gas, r²SCAN+rVV10 with zero-point terms was off by 0.18 eV on average (8%), and missed our mark on the changes between like reactions (0.28 eV off, or about 100% of their mean size). On those molecules ωB97M-V (7%) and CCSD(T) (5%) met our marks. The highest step of one atom's removal didn't predict the measured activation energies of eight whole etches of Si and SiO₂, and missed our mark. Three of those, all by halogens or their atoms, had a stage for which no path to a stable product was found, and the other five were off by 0.8 eV on average (about 80%). These checks, and any counts of repeated searches, are from calculations in our DFT code, another code. The quickest 26 of 28 steps that were searched afresh in both codes had the same sort of outcome, though in one a search found only a part of the path. Their r²SCAN+rVV10 barriers and other energies differed by a mean 0.018 eV (under 2%), and by at most 0.05 eV but for two reaction energies (0.13 and 0.28 eV), whose searches probably found different products. The other 2 weren't compared. RPBE has no dispersion term, so can put a state that dispersion binds, as it does a large adsorbed molecule, far too high. The methods' agreement is therefore also counted without it."], "members": [{"member": "to *N (a back bond)", "note": "Its own record lists a doubt. It's to the lowest product found, which is at another bond or site than the path. The path's own is -1.28 eV in r²SCAN+rVV10.", "r²SCAN+rVV10": -2.26, "HSE06-D3(BJ)": -2.11, "rev-vdW-DF2": -1.9, "RPBE": -1.71}, {"member": "to *NH (a back bond)", "note": "Its own record lists a doubt. ", "r²SCAN+rVV10": 1.04, "HSE06-D3(BJ)": 1.23, "rev-vdW-DF2": 1.08, "RPBE": 1.63}], "agreement": {"margin": 0.03, "all methods but RPBE": {"on_each_member's_sign": {"agree": 2, "disagree": 0}, "on_each_pair's_order": {"agree": 1, "disagree": 0}}, "all methods": {"on_each_member's_sign": {"agree": 2, "disagree": 0}, "on_each_pair's_order": {"agree": 1, "disagree": 0}}, "HSE06-D3(BJ) against r²SCAN+rVV10": {"on_each_member's_sign": {"agree": 2, "disagree": 0}, "on_each_pair's_order": {"agree": 1, "disagree": 0}, "mean_difference": 0.17, "mean_absolute_difference_as_percent_of_the_mean_size": 10.3, "mean_absolute_difference_in_changes_between_members_as_percent_of_their_mean_size": 1.2}, "rev-vdW-DF2 against r²SCAN+rVV10": {"on_each_member's_sign": {"agree": 2, "disagree": 0}, "on_each_pair's_order": {"agree": 1, "disagree": 0}, "mean_difference": 0.2, "mean_absolute_difference_as_percent_of_the_mean_size": 12.1, "mean_absolute_difference_in_changes_between_members_as_percent_of_their_mean_size": 9.7}, "RPBE against r²SCAN+rVV10": {"on_each_member's_sign": {"agree": 2, "disagree": 0}, "on_each_pair's_order": {"agree": 1, "disagree": 0}, "mean_difference": 0.57, "mean_absolute_difference_as_percent_of_the_mean_size": 34.5, "mean_absolute_difference_in_changes_between_members_as_percent_of_their_mean_size": 1.2}}}]}